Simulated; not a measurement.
{"formula": "CaCr(PO4)2", "space_group": "P-3", "property": "refractive index and optical absorption", "method": {"name": "r²SCAN+U by independent particles, moved to HSE06's gap, without excitons, local fields, phonons or spin–orbit coupling", "program": "dft", "known_error": "We have no test on magnets, and in our tests on 54 other crystals with direct gaps over 1.2 eV, it missed the refractive index measured below the gap by 3% on average."}, "notes": ["HSE06 can hold up moments and open a false gap in a compound that is really a metal, as many with one d electron or a mixed valence are.", "The onsets share the error of HSE06's gap. In our tests on 44 magnetic insulators of 3d metals, HSE06 missed the measured gap, mostly an edge of absorption, by 0.7 eV on average, and was usually too wide.", "Coordinates of k are in the reciprocal axes of the conventional cell.", "The remaining notes are on the crystal's structure and ground state.", "r²SCAN+U can choose the wrong magnetic order, or give one to a crystal that really has none."], "caution": "Some of these results are doubtful; see the notes after them.", "structure": {"cell": {"a": 4.781, "c": 6.858}, "sites": [["Ca", "1a", 0, 0, 0], ["Cr", "1b", 0, 0, 0.5], ["P", "2d", "1/3", "2/3", 0.2584], ["O", "2d", "1/3", "2/3", 0.0387], ["O", "6g", 0.0574, 0.3377, 0.3309]], "relaxed_in": "r²SCAN+U (U = 1 eV on Cr)", "starting_structure": "a calculated one from the Alexandria database"}, "values": {"refractive_index_at_long_wavelengths": 2.1, "electronic_permittivity": 4.42, "refractive_index_at_589_nm": 2.4, "refractive_index_at_589_nm_by_polarisation": {"across c": 2.34, "along c": 2.56}, "birefringence_at_long_wavelengths": 0.012, "birefringence_at_589_nm": 0.224, "abbe_number": null, "onset_of_direct_absorption_at_1_per_μm_eV": 1.98, "onset_above_band_gap_eV": 0.19, "onset_of_direct_absorption_at_10_per_μm_eV": 2.01, "direct_absorption_at_589_nm_per_μm": 25, "efficiency_of_an_ideal_solar_cell_0.5_μm_thick_by_direct_absorption_percent": 20.5}, "ground_state": {"method": "r²SCAN+U", "program": "dft", "energy_above_hull_meV_per_atom": 74, "magnetic_order": "ferromagnetic", "kind_of_order_is_decided_in_this_method": false}, "notes_on_the_results": {"notes": ["Every transition is moved up by 1.27 eV, which makes the least direct gap 1.98 eV, as in HSE06. The band gap in HSE06 is 1.79 eV, and without phonons nothing is absorbed between the two.", "The transition across r²SCAN+U's least direct gap, at a point near k = (0.06, −0.03, 0.24), is weak: its Kane energy 2|p|²/m is 0.11 eV, as a mean over polarisations (0.16 across c and 0.00 along c). No transition at that point up to 3.0 eV higher has a mean Kane energy of 1 eV. But absorption is strong just above that gap, so the transition across the least direct gap doesn't describe the edge.", "Up to 9 eV, the mean ε₂, smoothed by 0.1 eV, has 6 peaks, of which the lowest in energy and the most prominent are 4.2 at 2.1 eV, 2.0 at 5.0 eV, 2.7 at 5.8 eV and 2.8 at 6.9 eV.", "Light of 589 nm lies above the direct gap, so the index there is the real part of a complex one, which we haven't tested and which can change fast with the wavelength. The mean index doesn't rise from 656 nm to 486, where it is 2.66 and 1.67, so it has no Abbe number.", "Sunlight (AM1.5G) offers 20.0 mA/cm² above the band gap of 1.79 eV, of which a film 500 nm thick on a mirror, with no reflection at its front, absorbs 15.0 by direct transitions. With only the radiative loss of a perfect absorber with that gap, a film's efficiency would be 20.5%. That is as uncertain as the absorption near the edge.", "The shift exceeds the gap that it corrects, so the strength of the absorption near the edge is uncertain. Where that absorption is strong, the index is uncertain too, even at long wavelengths. In a magnet one shift for all transitions is crude, and those within an ion's own shell, which colour many such crystals, are missing.", "The remaining notes are on the crystal's structure and ground state.", "Another structure of this formula, one from Alexandria in space group C2/m, lies 61 meV per atom below the crystal.", "The magnetic order is undecided, since the lowest states are too close to rank with confidence.", "The gap depends on the order: in r²SCAN+U and on the same k-points, another state, with opposed spins and no net moment, has a gap that is 0.05 eV wider.", "In our tests on oxides of tetravalent or pentavalent Cr, so narrow a gap in r²SCAN with a U was typically a quarter of HSE06's. So it may be several times too narrow, though the only one that we could set against measurement was too wide."]}, "run_times": {"this_property": ["HSE06 single point with band energies (12 atoms, 48 k-points, bands at 5 k-points, spin-polarised): 21 s on 16 vCPUs (Intel Xeon).", "r²SCAN+U single point with independent-particle optics (12 atoms, 294 k-points, 147-point k-mesh for the optics, 84 bands, k·p interpolation between the k-points, spin-polarised): 22 s on 16 vCPUs (Intel Xeon).", "r²SCAN+U single point with independent-particle optics (12 atoms, 294 k-points, 1 k-point for the optics, 26 empty bands, spin-polarised): 21 s on 16 vCPUs (Intel Xeon).", "Together these used 17 vCPU-minutes."]}}